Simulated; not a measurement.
{"formula": "SrTiO3", "space_group": "Pm-3m", "property": "relaxed structure and ground state", "method": {"name": "RPBE", "program": "dft", "in_general": "The crystal is relaxed with density functional theory in a plane-wave PAW code, using RPBE, a GGA functional, with spin. DFT starts from a learned potential's guess (PET-MAD or PET-OMat) where that lies near the starting structure, and from the starting structure too where the guess goes far. A few collinear magnetic orders are tried wherever a moment survives, and the relaxation keeps the starting symmetry unless such an order lowers it. All this is at 0 K, for perfectly ordered crystals, without zero-point energy, spin–orbit coupling, a Hubbard U or long-range dispersion forces."}, "structure": {"cell": {"a": 3.972}, "sites": [["Sr", "1a", 0, 0, 0], ["Ti", "1b", 0.5, 0.5, 0.5], ["O", "3c", 0, 0.5, 0.5]], "relaxed_in": "RPBE", "starting_structure": "a measured one from the Crystallography Open Database", "before_relaxation": {"space_group": "Pm-3m", "cell": {"a": 3.905}, "sites": [["Sr", "1a", 0, 0, 0], ["Ti", "1b", 0.5, 0.5, 0.5], ["O", "3c", 0, 0.5, 0.5]]}}, "values": {"volume_Å3_per_atom": 12.53, "density_g_per_cm3": 4.86, "formation_energy_eV_per_atom": -2.941, "band_gap_eV": 1.83, "least_direct_gap_eV": 2.19, "magnetic_order": "none"}, "measured": ["Measured at an unlisted temperature: a = 3.905 Å (Longo et al., Physical Chemistry Chemical Physics, 2010; COD 7212245). The relaxed volume is 5.2% larger."], "notes_on_the_results": {"notes": ["Relaxed SrTiO₃: space group Pm-3m, 5 atoms in the primitive cell, 12.53 Å³ per atom, 4.86 g/cm³", "Neighbours: Sr has 12 O at 2.81 Å [SrO₁₂ cuboctahedron]. Ti has 6 O at 1.99 Å [TiO₆ octahedron]. O has 2 Ti at 1.99 Å (180° apart) and 4 Sr at 2.81 Å. The shortest Sr–Ti distance is 3.44 Å, Sr–Sr 3.97 Å and Ti–Ti 3.97 Å.", "Formation energy: −2.941 eV per atom, from fcc Sr (space group Fm-3m, ferromagnetic in RPBE, unlike the real metal), hcp Ti (space group P6_3/mmc) and O₂ molecules.", "Magnetism: no moments survive from a start with parallel spins.", "Band gap (RPBE): 1.83 eV, indirect, from R to Γ. The least direct gap is 2.19 eV, at Γ."]}, "run_times": {"this_calculation": ["RPBE single point, 2 runs (5 atoms): 2 s (686 k-points) and 3 s (128 k-points, spin-polarised) on 4 vCPUs (Intel Xeon).", "RPBE relaxation (5 atoms, 128 k-points, 5 steps): 4 s on 4 vCPUs (Intel Xeon).", "RPBE single point with band energies, 2 runs (5 atoms, 128 k-points): 2 s (bands at 44 k-points) and 2 s (bands at 4 k-points) on 4 vCPUs (Intel Xeon).", "Together these used 52 vCPU-seconds."]}}